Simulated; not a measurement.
{"material": "amorphous W₆₁Si₁₇Zr₁₃Ti₉", "nominal_atomic_percent": {"Si": 17.0, "Ti": 9.0, "W": 61.0, "Zr": 13.0}, "how_its_cells_were_made": "The learned potential PET-MAD-S 1.6 cooled 6 melts of about 100 atoms (starting temperature 3000 to 3600 K) at 33 to 40 K/ps, with its pressure corrected to DFT's, to 45% of their starting temperature, and then to 300 K in a few ps. VASP, in r²SCAN at one k-point, without spin, then relaxed each glass's atoms and volume at 0 K. So fast a quench leaves more disorder than a real glass has, and the composition may really crystallise or unmix.", "cell": "Number 3 of 6. One cell's values scatter about the glass's.", "atoms_in_the_cell": {"Si": 17, "Ti": 9, "W": 61, "Zr": 13}, "structure": {"method": "A learned potential's quench, relaxed in r²SCAN by VASP.", "cubic_cell_side_angstrom": 11.851, "positions_angstrom": {"Si": [[11.03, 2.23, 10.28], [8.1, 2.77, 2.19], [3.73, 6.49, 2.28], [6.27, 7.58, 9.73], [8.9, 10.09, 11.82], [5.99, 6.47, 4.4], [2.85, 11.02, 8.41], [0.93, 8.3, 10.83], [2.14, 4.39, 4.65], [8.89, 8.28, 7.04], [6.11, 2.45, 6.08], [6.34, 0.64, 2.2], [3.33, 8.62, 3.92], [1.01, 4.24, 1.75], [11.81, 8.97, 2.99], [2.07, 3.71, 6.93], [9.84, 6.18, 10.86]], "Ti": [[4.78, 4.58, 5.81], [5.9, 8.16, 2.5], [3.59, 7.6, 10.06], [9.24, 9.08, 2.44], [11.26, 1.88, 1.04], [7.08, 0.21, 11.29], [1.85, 0.06, 1.29], [1.39, 6.45, 3.4], [4.99, 6.69, 0.01]], "W": [[0.03, 6.16, 9.42], [7.52, 10.59, 3.78], [9.91, 5.62, 6.95], [10.9, 1.11, 8.1], [11.66, 3.74, 8.11], [8.7, 2.33, 11.43], [3.85, 1.36, 10.04], [9.77, 0.17, 5.75], [5.25, 5.52, 8.79], [7.72, 9.71, 9.5], [5.55, 11.23, 9.46], [4.22, 4.16, 10.83], [8.5, 6.46, 2.72], [1.76, 3.37, 9.82], [7.28, 4.12, 7.67], [8.05, 8.01, 4.7], [1.81, 1.34, 7.86], [4.43, 11.83, 0.36], [7.11, 5.08, 10.77], [10.21, 8.67, 10.16], [9.83, 10.46, 7.94], [6.39, 2.74, 9.84], [10.64, 6.91, 4.36], [2.61, 5.45, 8.58], [9.92, 11.85, 10.42], [2.47, 2.55, 0.48], [1.12, 8.52, 5.24], [5.61, 9.11, 5.13], [2.61, 10.34, 10.75], [5.26, 9.29, 11.27], [5.51, 0.17, 4.77], [9.01, 0.26, 1.7], [11.41, 4.27, 5.16], [5.7, 2.8, 3.52], [1.09, 2.17, 3.25], [7.87, 1.34, 4.4], [4.79, 9.17, 8.11], [7.44, 10.33, 6.67], [5.65, 2.57, 0.6], [8.91, 4.68, 0.76], [10.98, 11.59, 3.18], [4.51, 10.55, 2.77], [3.77, 1.26, 2.6], [10.23, 9.53, 5.17], [11.23, 8.08, 7.48], [3.46, 4.0, 2.56], [0.22, 1.67, 5.73], [0.61, 10.84, 6.63], [9.44, 2.81, 6.54], [3.43, 10.3, 6.03], [10.64, 4.58, 2.67], [9.32, 4.05, 9.37], [4.3, 3.06, 8.03], [8.53, 6.66, 8.95], [1.21, 0.68, 10.59], [11.44, 4.28, 11.43], [6.8, 10.19, 1.26], [10.21, 2.26, 3.75], [0.31, 10.44, 9.22], [0.88, 6.11, 6.47], [4.74, 0.51, 7.31]], "Zr": [[3.7, 7.11, 6.17], [1.75, 11.1, 3.95], [6.65, 6.99, 6.94], [2.63, 8.76, 1.27], [7.84, 7.57, 0.13], [7.89, 0.95, 8.24], [11.55, 10.37, 0.48], [8.07, 4.51, 4.68], [3.31, 1.97, 5.28], [11.22, 7.06, 1.07], [1.96, 8.45, 8.07], [2.09, 5.81, 11.8], [6.14, 5.11, 1.94]]}}, "density": {"method": "The volume that VASP's r²SCAN gave after the learned potential's quench.", "known_error": "Against 31 measured amorphous metals it was 3% high on average, and its root-mean-square error in a change was 9%.", "g_per_cm3": 13.3}, "resistivity": {"method": "Calculated by the Kubo–Greenwood formula, in r²SCAN without spin, by our plane-wave PAW DFT code, at 500 eV on a shifted 3×3×3 mesh. The formula's delta function is broadened to a half-width of 0.1 eV at 1/e of its height. The conductivity is averaged over the axes. The structure is VASP's relaxed one, with no thermal motion, so the temperature enters only by the Fermi function. Spin–orbit coupling, localisation beyond the cell, and a real sample's impurities, voids and surfaces are left out.", "known_error": "It narrowly missed our bar on 93 measured amorphous metals with under 40% of Mn, Fe and Co. It was about 10% low on average, and the root-mean-square error of the logarithm was 26% (32% among films), against 53% for one constant. By a split made afterwards, the 71 that are based on transition metals give 21% against 28%, with 83% of clearly different pairs in the right order, where our bar is 85%. All ten that measure over 300 µΩ cm came out at 0.4 to 0.7 of that. Only one of the 93 held nitrogen, and none was a boride or phosphide of an early transition metal.", "at_300_k_microohm_cm": 184.0, "at_other_broadenings_microohm_cm": {"0.05 eV": 193.0, "0.2 eV": 172.0, "0.4 eV": 159.0}, "notes_on_the_results": {"cautions": ["Among the checked alloys that were calculated at 100 to 200 µΩ cm, one constant did as well as this method (22%), so a small difference from another such alloy may not be real."]}}, "density_of_states": {"method": "Our sums over the same levels, in r²SCAN without spin, by our plane-wave PAW DFT code, each broadened by exp(−x²/s²) with s = 0.15 eV, and counting both spins.", "known_error": "It wasn't checked against measurements. A measured Sommerfeld coefficient is larger than the bare one, by the electrons' coupling to vibrations and spins.", "at_the_fermi_level_per_ev_and_atom": 0.65}, "run_times": ["r²SCAN ground state and Kubo–Greenwood sums in our DFT code (100 atoms): 295 s on 16 vCPUs (AMD EPYC)."]}